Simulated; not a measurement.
{"formula": "SrSbS3", "space_group": "C2/m", "property": "refractive index and optical absorption", "method": {"name": "r²SCAN+rVV10 by independent particles, moved to HSE06's gap, without excitons, local fields, phonons or spin–orbit coupling", "program": "dft", "known_error": "In our tests on 54 crystals with direct gaps over 1.2 eV, it missed the refractive index measured below the gap by 3% on average, while Abbe numbers were about a quarter too high, and absorption near the edge was often only half the measured."}, "notes": ["If p, d or f levels of Sb form a band edge, spin–orbit coupling mixes them, which can shrink the spread between polarisations.", "Coordinates of k are in the reciprocal axes of the conventional cell.", "The remaining notes are on the crystal's structure and ground state.", "Without spin–orbit coupling, a narrow gap in r²SCAN+rVV10 of a compound of Sb, Te, Hg or Tl can be too wide as well as too narrow."], "values": {"refractive_index_at_long_wavelengths": 3.4, "electronic_permittivity": 12.2, "refractive_index_at_589_nm": 3.25, "refractive_index_at_589_nm_by_polarisation": {"along b": 2.98, "nearly perpendicular to the ab plane": 3.1, "at 3° from a": 3.66}, "birefringence_at_long_wavelengths": 1.76, "birefringence_at_589_nm": 0.677, "abbe_number": null, "onset_of_direct_absorption_at_1_per_μm_eV": 1.03, "onset_above_band_gap_eV": 0.1, "onset_of_direct_absorption_at_10_per_μm_eV": 1.1, "direct_absorption_at_589_nm_per_μm": 27, "efficiency_of_an_ideal_solar_cell_0.5_μm_thick_by_direct_absorption_percent": 27.6}, "structure": {"cell": {"a": 14.669, "b": 5.394, "c": 7.348, "beta": 112.32}, "sites": [["Sr", "4i", 0.1149, 0, 0.3232], ["Sb", "4i", 0.341, 0, 0.106], ["S", "4i", 0.1359, 0, 0.9162], ["S", "4i", 0.3333, 0, 0.4289], ["S", "4i", 0.4643, 0, 0.8454]], "relaxed_in": "r²SCAN+rVV10", "starting_structure": "a calculated one from the Alexandria database"}, "ground_state": {"method": "r²SCAN+rVV10", "program": "dft", "energy_above_hull_meV_per_atom": 155, "magnetic_order": "none"}, "notes_on_the_results": {"notes": ["Every transition is moved up by 0.22 eV, which makes the least direct gap 1.03 eV, as in HSE06. The band gap in HSE06 is 0.93 eV, and without phonons nothing is absorbed between the two.", "The transition across r²SCAN+rVV10's least direct gap, at a point near k = (0, 0.54, 0.29), is allowed: its Kane energy 2|p|²/m is 5.08 eV, as a mean over polarisations.", "Some polarisation reaches 1 per μm at 1.03 eV, and at 1.76 eV all of them do, a spread of 0.73 eV. The first polarisation lies along b and the last at 9° from c, 90° apart.", "Up to 8 eV, the mean ε₂, smoothed by 0.1 eV, has peaks of 13 at 1.2 eV and 9.8 at 3.7 eV.", "Light of 589 nm lies above the direct gap, so the index there is the real part of a complex one, which we haven't tested and which can change fast with the wavelength. The mean index doesn't rise from 656 nm to 486, where it is 3.31 and 2.74, so it has no Abbe number.", "The mean indices, the absorption, its onsets and the efficiency are from n and k averaged over the three principal polarisations, whose permittivities are the eigenvalues of the complex tensor. The electronic permittivity is the mean of those eigenvalues in the static limit, and so needn't be the mean index squared. At 589 nm the three polarisations have indices of 2.98, 3.10 and 3.66, and coefficients 4πk/λ of 71, 2.2 and 8.6 per μm. The onsets that are given for single polarisations are for linear ones, which needn't be these. Where the polarisations differ much, a real film or powder can be far from their mean, depending on its grains' size and orientation. Strong transitions at lower photon energies push at least one polarisation's ε₁ near or below zero there. Local fields and those transitions' lifetimes would move and weaken that resonance, so the values at this wavelength are only rough.", "Sunlight (AM1.5G) offers 51.6 mA/cm² above the band gap of 0.93 eV, of which a film 500 nm thick on a mirror, with no reflection at its front, absorbs 46.5 by direct transitions. With only the radiative loss of a perfect absorber with that gap, a film's efficiency would be 27.6%.", "The onsets share the error of HSE06's gap. In our tests on 27 semiconductors to which it gave under 1 eV, HSE06 missed the measured gap by 0.2 eV on average."]}, "run_times": {"this_property": ["HSE06 single point with band energies (10 atoms, 60 k-points, bands at 5 k-points): 14 s on 16 vCPUs (AMD EPYC).", "r²SCAN+rVV10 single point with independent-particle optics (10 atoms, 135 k-points, 102 bands, k·p interpolation between the k-points): 2.0 min on 4 vCPUs (Intel Xeon).", "r²SCAN+rVV10 single point with independent-particle optics (10 atoms, 135 k-points, 1 k-point for the optics, 26 empty bands): 62 s on 4 vCPUs (Intel Xeon).", "Together these used 16 vCPU-minutes."]}}